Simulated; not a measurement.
{"formula": "Sr5Cd2Sb5F", "space_group": "Cmcm", "property": "Mössbauer parameters", "of": {"nucleus": "121Sb"}, "method": {"name": "r²SCAN+rVV10", "program": "dft", "known_error": "In our tests its isomer shifts missed 16 measured ones by 0.5 mm/s on average, and its quadrupole couplings missed 83 measured ones of various elements, three of them Sb's, by 10% in the median."}, "notes": ["The parameters are for atoms at rest. Velocities are for the γ ray of 37.13 keV. The coupling is eQVzz, for the ground level's tabulated quadrupole moment Q of −543 mb (Stone, IAEA, INDC(NDS)-0833, 2021). A site's number counts its element's sites in the structure's order.", "The isomer shift is against InSb, from the density at the nucleus by a straight line that is fitted to the measured shifts of 16 sites. In our tests that line put InSb itself at +0.47 mm/s, and not at zero. How well it ranks similar crystals hasn't been tested.", "Spin–orbit coupling is left out, which can move the gradients at and beside Sb. In our tests it moved some heavy elements' by next to nothing, and Bi's in Bi₂Se₃ by over half."], "caution": "The crystal's structure or ground state is in some doubt; see the notes after the results.", "values": {"sites": {"Sb1": {"isomer_shift_mm_per_s": 1.2, "quadrupole_coupling_mm_per_s": 7.47, "Vzz_1e21_V_per_m2": -17.0, "asymmetry": 0.72, "Vzz_axis": "along a"}, "Sb2": {"isomer_shift_mm_per_s": 1.18, "quadrupole_coupling_mm_per_s": 9.02, "Vzz_1e21_V_per_m2": -20.6, "asymmetry": 0.26, "Vzz_axis": "at 88° to its shortest bond (to Cd)"}, "Sb3": {"isomer_shift_mm_per_s": 0.37, "quadrupole_coupling_mm_per_s": -17.02, "Vzz_1e21_V_per_m2": 38.8, "asymmetry": 0.56, "Vzz_axis": "towards a neighbouring Sb"}}, "mean_isomer_shift_mm_per_s": 0.86}, "structure": {"cell": {"a": 4.753, "b": 22.161, "c": 14.777}, "sites": [["Sr", "4a", 0, 0, 0], ["Sr", "4c", 0, 0.0976, 0.25], ["Sr", "4c", 0, 0.8988, 0.25], ["Sr", "8f", 0, 0.2716, 0.12], ["Cd", "8f", 0, 0.3686, 0.586], ["Sb", "4c", 0, 0.7068, 0.25], ["Sb", "8f", 0, 0.1494, 0.5189], ["Sb", "8f", 0, 0.4954, 0.6546], ["F", "4c", 0, 0.3444, 0.25]], "relaxed_in": "r²SCAN+rVV10", "starting_structure": "a measured one from the Crystallography Open Database"}, "ground_state": {"method": "r²SCAN+rVV10", "program": "dft", "energy_above_hull_meV_per_atom": 0, "magnetic_order": "none"}, "notes_on_the_results": {"notes": ["By Löwdin's projections, Sb1's valence shell holds 1.52 s and 4.14 p electrons, of which the p orbital along the axis of Vzz holds 1.43 electrons, and the two across it 1.36 each on average; Sb2's valence shell holds 1.55 s and 4.21 p electrons, of which the p orbital along the axis of Vzz holds 1.49 electrons, and the two across it 1.36 each on average; Sb3's valence shell holds 1.54 s and 3.80 p electrons, of which the p orbital along the axis of Vzz holds 0.97 electrons, and the two across it 1.42 each on average. These counts move charge from anions to cations, so they compare only between sites with like neighbours, and to about 0.03 electron. In our tests such counts followed large changes of a gradient, but not always those of about 10%. In a few test crystals an s electron was worth about −19 mm/s of shift, and a p electron +1.", "The remaining notes are on the crystal's structure and ground state.", "The ground state's bands, in r²SCAN+rVV10, touch or overlap only slightly, and that functional can close a real gap."]}, "run_times": {"this_property": ["r²SCAN+rVV10 single point with electric field gradients, 2 runs (26 atoms): 30 s (80 k-points) and 39 s (144 k-points) on 16 vCPUs (AMD EPYC).", "r²SCAN+rVV10 single point (26 atoms, 144 k-points): 65 s on 16 vCPUs (AMD EPYC).", "Together these used 36 vCPU-minutes."]}}